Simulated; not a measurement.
{"material": "PdCu on AlN(000-1)", "family": "contacts to nitride semiconductors", "design": {"semiconductor": "AlN", "face": "(000-1)", "contact": "PdCu"}, "name": "PdCu on AlN(000-1)", "semiconductor": "AlN", "semiconductor_face": "(000-1)", "contact": "PdCu", "contact_structure": "relaxed from COD 9008813", "contact_space_group": "Pm-3m", "spin": "none, so any magnetic order is left out", "terminating_element": null, "segregated_element": null, "method": "Periodic cells of alternating semiconductor and contact, each with two interfaces and its own orientation of the contact, which takes the strain. The learned potential PET-MAD chose each cell's endings and arrangement. Our DFT code then relaxed all but the semiconductor's middle in r²SCAN (PAW, 480 eV). A barrier joins r²SCAN's Fermi level to the bulk's HSE06 band edges through the electrostatic potential in that middle, with spin–orbit coupling in the valence edge. It is the named face's, and the interface energy is the mean of that face's and the opposite one's. The interface energy is against the bulk semiconductor and the strained contact, whose strain energy is the learned potential's, at the chemical potentials given, which are in the middle of any range that is left free, and against the pure element for any added atoms. That with no reservoir has each cell at the potentials that favour it least, of those that the two crystals allow. A relaxation has settled once its forces are under 0.12 eV/Å and the next step promises under 0.03 eV, or once they are under 0.35 eV/Å and two steps have gained under 0.03 eV.", "check_against_measurements": {"summary": "This method failed its comparison with measurements on such contacts. Against published electron barriers of 13 contacts on GaN and AlN, it was 1.16 eV off (root mean square), though studies of n-type and p-type layers differ by more than that among themselves. Within one study, the difference between two contacts was 1.00 eV off, which is worse than the 0.42 eV of predicting none. AlGaN₂, BN, most compounds and interface energies are unchecked. That comparison came before the search was made to favour stoichiometric faces, and a rerun of most of its cases was still worse than predicting none. The calculated gaps of GaN and AlN are 3.15 and 5.61 eV, against a measured 3.43 (Liu et al., MRS Proceedings) and 6.02 (Physical Review B 82, 075208, 2010). So these values are this method's, and aren't known to be a real contact's.", "properties": {}}, "notes": ["with one cell, the barrier is that of the arrangement found, and another search could give a different one", "on this polar face the barrier is rough, as the potential's slope in the semiconductor's middle is followed in a straight line to the face", "every interface is clean and at 0 K; the search lets the outer 3 to 4 Å of each crystal mix, which for a reactive metal can take up most or all of the contact, as that may be only 11 Å thick", "the search is short and can miss the lowest arrangement, and the barriers have no image lowering or band bending", "the k-mesh is shifted to leave out the zone's centre, so states at a band's very edge aren't sampled; a negative barrier means that the Fermi level lies in the band, and its size is rough", "VASP supplied the band edges' small steps from the k-mesh to the true extrema, and the spin–orbit shift", "in choosing the cells, any more or less N than a stoichiometric face has was priced at whichever end of the semiconductor's range of chemical potentials favours it least", "the search could add or remove outer atoms, so the element that meets the contact needn't be the one that usually ends this face"], "electron_barrier_eV": 4.09, "hole_barrier_eV": 1.51, "hse06_band_gap_eV": 5.61, "interface_energy_J_per_m2": 2.36, "interface_energy_with_no_reservoir_J_per_m2": 2.41, "values_are": "means over the cells", "cells_without_a_result": 0, "barrier_standard_error_eV": 0.27, "barrier_standard_error_is": "from the 0.27 eV by which such a contact's cells usually scatter", "chemical_potentials_against_the_elements_eV": {"Al": -1.63, "N": -1.63, "Pd": -0.13, "Cu": -0.13}, "cells": [{"contact_face": "(111)", "contact_strains_percent": [-2.5, -2.5], "area_angstrom2": 58.5, "formula": "Al63Cu27N63Pd30", "electron_barrier_eV": 4.09, "hole_barrier_eV": 1.51, "interface_energy_J_per_m2": 2.36, "rough_electron_barrier_at_the_opposite_face_eV": 2.31, "k_mesh": [4, 4, 1], "largest_force_eV_per_angstrom": 0.107, "relaxation_settled": true, "thickest_mixed_layer_angstrom": 0.0, "contact_atoms": 57, "contact_atoms_over_3.6_angstrom_from_the_semiconductors": 37, "structure_from_the_learned_potential": {"lattice_angstrom": [[6.212, 5.38, 0.0], [-7.765, 2.69, 0.0], [1.489, 0.077, 35.76]], "species": ["Cu", "Cu", "Cu", "Cu", "Pd", "Pd", "Pd", "Pd", "Cu", "Cu", "Cu", "Cu", "Pd", "Pd", "Pd", "Pd", "Pd", "Pd", "Al", "Al", "Al", "Al", "Al", "Al", "Al", "N", "N", "N", "N", "N", "N", "N", "Al", "Al", "Al", "Al", "Al", "Al", "Al", "N", "N", "N", "N", "N", "N", "N", "Al", "Al", "Al", "Al", "Al", "Al", "Al", "N", "N", "N", "N", "N", "N", "N", "Al", "Al", "Al", "Al", "Al", "Al", "Al", "N", "N", "N", "N", "N", "N", "N", "Al", "Al", "Al", "Al", "Al", "Al", "Al", "N", "N", "N", "N", "N", "N", "N", "Al", "Al", "Al", "Al", "Al", "Al", "Al", "N", "N", "N", "N", "N", "N", "N", "Al", "Al", "Al", "Al", "Al", "Al", "Al", "N", "N", "N", "N", "N", "N", "N", "Al", "Al", "Al", "Al", "Al", "Al", "Al", "N", "N", "N", "N", "N", "N", "N", "Al", "Al", "Al", "Al", "Al", "Al", "Al", "N", "N", "N", "N", "N", "N", "N", "Cu", "Cu", "Pd", "Cu", "Pd", "Pd", "Pd", "Cu", "Cu", "Cu", "Cu", "Pd", "Pd", "Pd", "Pd", "Cu", "Cu", "Cu", "Cu", "Pd", "Pd", "Pd", "Pd", "Cu", "Cu", "Cu", "Cu", "Pd", "Pd", "Pd", "Pd", "Cu", "Cu", "Cu", "Cu", "Pd", "Pd", "Pd", "Pd"], "cartesian_positions_angstrom": [[-3.159, 2.848, -15.236], [3.912, 3.965, -15.439], [0.937, 1.374, -15.441], [0.025, 5.447, -14.458], [-1.668, 7.385, -14.503], [-0.756, 3.013, -14.56], [2.543, 5.885, -14.54], [-4.666, 4.585, -14.252], [1.589, 3.687, -13.511], [-5.434, 2.304, -13.643], [-2.287, 4.957, -13.635], [-1.567, 1.016, -13.066], [-3.191, 2.88, -12.49], [3.912, 4.022, -12.542], [0.882, 1.393, -12.539], [1.634, 5.853, -12.091], [-1.088, 6.605, -12.103], [-0.486, 3.824, -12.098], [-4.649, 2.672, -10.339], [-3.092, 5.403, -10.367], [1.524, 2.682, -10.352], [0.008, 0.062, -10.267], [-1.61, 2.668, -10.263], [3.165, 5.334, -10.267], [0.002, 5.38, -10.104], [-3.13, 3.621, -9.7], [-6.174, 3.588, -9.696], [3.088, 3.542, -9.712], [-1.551, 0.899, -9.664], [-0.011, 3.558, -9.647], [-1.572, 6.3, -9.647], [1.588, 6.275, -9.648], [-3.115, 3.598, -7.761], [-6.199, 3.589, -7.759], [3.102, 3.57, -7.769], [-1.553, 0.896, -7.736], [-0.005, 3.571, -7.721], [-1.564, 6.289, -7.723], [1.571, 6.278, -7.721], [-1.567, 2.691, -7.182], [0.0, 5.38, -7.193], [3.113, 5.363, -7.184], [-7.756, 2.702, -7.18], [1.554, 2.686, -7.179], [-3.109, 5.382, -7.178], [-4.654, 2.69, -7.179], [-4.658, 2.691, -5.263], [-3.108, 5.378, -5.263], [-1.559, 2.69, -5.263], [0.001, 5.38, -5.264], [0.005, 0.004, -5.263], [1.555, 2.688, -5.263], [3.11, 5.373, -5.264], [-6.211, 3.586, -4.687], [3.106, 3.584, -4.687], [-3.108, 3.586, -4.686], [-1.553, 6.276, -4.695], [-1.552, 0.896, -4.692], [-0.002, 3.586, -4.696], [1.554, 6.274, -4.696], [-6.212, 3.586, -2.781], [3.106, 3.586, -2.781], [-3.106, 3.586, -2.781], [-1.553, 6.276, -2.781], [-1.553, 0.897, -2.781], [0.0, 3.586, -2.781], [1.553, 6.276, -2.781], [-4.659, 2.69, -2.193], [-3.106, 5.38, -2.193], [-1.553, 2.69, -2.193], [0.0, 5.38, -2.193], [0.0, 0.0, -2.193], [1.553, 2.69, -2.193], [3.106, 5.38, -2.193], [-4.659, 2.69, -0.294], [-3.106, 5.38, -0.294], [-1.553, 2.69, -0.294], [0.0, 5.38, -0.294], [0.0, 0.0, -0.294], [1.553, 2.69, -0.294], [3.106, 5.38, -0.294], [-6.212, 3.586, 0.294], [3.106, 3.586, 0.294], [-3.106, 3.586, 0.294], [-1.553, 6.276, 0.294], [-1.553, 0.897, 0.294], [0.0, 3.586, 0.294], [1.553, 6.276, 0.294], [-6.212, 3.586, 2.193], [3.106, 3.586, 2.193], [-3.106, 3.586, 2.193], [-1.553, 6.276, 2.193], [-1.553, 0.897, 2.193], [0.0, 3.586, 2.193], [1.553, 6.276, 2.193], [-4.659, 2.69, 2.781], [-3.106, 5.38, 2.781], [-1.553, 2.69, 2.781], [0.0, 5.38, 2.781], [0.0, 0.0, 2.781], [1.553, 2.69, 2.781], [3.106, 5.38, 2.781], [-4.66, 2.689, 4.683], [-3.107, 5.381, 4.687], [-1.552, 2.69, 4.693], [0.002, 5.38, 4.686], [0.002, -0.002, 4.684], [1.555, 2.692, 4.689], [3.107, 5.377, 4.686], [-6.212, 3.586, 5.268], [3.107, 3.586, 5.279], [-3.113, 3.588, 5.262], [-1.552, 6.275, 5.27], [-1.551, 0.89, 5.262], [0.004, 3.59, 5.267], [1.555, 6.276, 5.269], [-1.549, 0.885, 7.166], [-3.118, 3.586, 7.167], [-6.211, 3.59, 7.175], [0.006, 3.598, 7.176], [1.556, 6.274, 7.178], [-1.553, 6.275, 7.178], [3.109, 3.589, 7.197], [-1.557, 2.686, 7.684], [1.549, 2.69, 7.76], [-3.101, 5.37, 7.763], [-1.544, 8.068, 7.752], [3.11, 5.387, 7.769], [0.001, 5.393, 7.763], [-4.667, 2.683, 7.76], [-1.558, 2.676, 9.561], [1.545, 2.691, 9.687], [-1.532, 8.063, 9.671], [-3.099, 5.354, 9.69], [3.128, 5.392, 9.7], [-4.682, 2.671, 9.68], [-0.005, 5.405, 9.694], [-0.035, 3.592, 10.102], [3.112, 3.583, 10.163], [-1.517, 0.921, 10.171], [-3.097, 3.539, 10.161], [-1.575, 6.285, 10.226], [-6.202, 3.6, 10.234], [1.564, 6.257, 10.251], [-0.677, 1.323, 11.887], [-3.175, 2.632, 11.886], [-0.932, 3.932, 11.974], [3.133, 3.617, 12.037], [-5.597, 3.879, 12.316], [-2.034, 6.676, 12.317], [1.467, 5.679, 12.35], [3.854, 5.773, 13.304], [-3.135, 4.6, 13.384], [0.946, 3.21, 13.344], [0.01, 7.248, 13.603], [-0.044, 1.039, 14.299], [-3.778, 2.298, 14.276], [-0.748, 4.951, 14.369], [3.138, 3.649, 14.491], [-2.249, 6.804, 14.998], [1.553, 5.498, 15.088], [-5.409, 4.036, 14.992], [-1.551, 2.784, 15.273], [0.85, 3.194, 15.981], [-3.121, 4.605, 16.08], [3.918, 5.854, 15.976], [-0.001, 7.271, 16.129], [3.091, 3.708, 17.1], [-0.732, 4.954, 16.933], [-0.028, 1.032, 16.98], [-3.819, 2.29, 16.883], [-1.605, 2.833, 17.911], [-5.37, 4.091, 17.715], [1.532, 5.512, 17.823], [-2.294, 6.759, 17.718], [0.809, 3.18, 18.555], [-3.144, 4.633, 18.882], [3.934, 5.881, 18.561], [-0.056, 7.337, 18.698], [-3.913, 2.174, 19.563], [-0.05, 1.048, 19.592], [-0.602, 5.038, 19.576], [2.959, 3.854, 19.679]]}, "structure_relaxed_in_r2scan": {"lattice_angstrom": [[6.212, 5.38, 0.0], [-7.765, 2.69, 0.0], [1.522, 0.045, 35.737]], "species": ["Cu", "Cu", "Cu", "Cu", "Pd", "Pd", "Pd", "Pd", "Cu", "Cu", "Cu", "Cu", "Pd", "Pd", "Pd", "Pd", "Pd", "Pd", "Al", "Al", "Al", "Al", "Al", "Al", "Al", "N", "N", "N", "N", "N", "N", "N", "Al", "Al", "Al", "Al", "Al", "Al", "Al", "N", "N", "N", "N", "N", "N", "N", "Al", "Al", "Al", "Al", "Al", "Al", "Al", "N", "N", "N", "N", "N", "N", "N", "Al", "Al", "Al", "Al", "Al", "Al", "Al", "N", "N", "N", "N", "N", "N", "N", "Al", "Al", "Al", "Al", "Al", "Al", "Al", "N", "N", "N", "N", "N", "N", "N", "Al", "Al", "Al", "Al", "Al", "Al", "Al", "N", "N", "N", "N", "N", "N", "N", "Al", "Al", "Al", "Al", "Al", "Al", "Al", "N", "N", "N", "N", "N", "N", "N", "Al", "Al", "Al", "Al", "Al", "Al", "Al", "N", "N", "N", "N", "N", "N", "N", "Al", "Al", "Al", "Al", "Al", "Al", "Al", "N", "N", "N", "N", "N", "N", "N", "Cu", "Cu", "Pd", "Cu", "Pd", "Pd", "Pd", "Cu", "Cu", "Cu", "Cu", "Pd", "Pd", "Pd", "Pd", "Cu", "Cu", "Cu", "Cu", "Pd", "Pd", "Pd", "Pd", "Cu", "Cu", "Cu", "Cu", "Pd", "Pd", "Pd", "Pd", "Cu", "Cu", "Cu", "Cu", "Pd", "Pd", "Pd", "Pd"], "cartesian_positions_angstrom": [[-3.17, 2.858, -15.302], [3.868, 3.97, -15.392], [0.898, 1.385, -15.416], [-0.002, 5.451, -14.656], [-1.698, 7.394, -14.506], [-0.797, 3.004, -14.558], [2.528, 5.915, -14.542], [-4.689, 4.564, -14.236], [1.56, 3.709, -13.557], [-5.473, 2.275, -13.64], [-2.289, 4.955, -13.648], [-1.586, 1.003, -13.0], [-3.216, 2.856, -12.533], [3.898, 4.008, -12.562], [0.855, 1.415, -12.564], [1.637, 5.829, -12.101], [-1.101, 6.608, -12.114], [-0.511, 3.828, -12.117], [-4.634, 2.674, -10.339], [-3.094, 5.412, -10.362], [1.522, 2.676, -10.356], [0.018, 0.06, -10.274], [-1.602, 2.677, -10.272], [3.158, 5.336, -10.273], [0.004, 5.38, -10.121], [-3.119, 3.629, -9.686], [-6.167, 3.584, -9.682], [3.084, 3.546, -9.695], [-1.548, 0.899, -9.661], [-0.002, 3.561, -9.631], [-1.57, 6.298, -9.636], [1.586, 6.281, -9.633], [-3.111, 3.601, -7.769], [-6.195, 3.588, -7.768], [3.101, 3.571, -7.775], [-1.55, 0.898, -7.75], [-0.001, 3.572, -7.728], [-1.563, 6.288, -7.73], [1.571, 6.281, -7.728], [-1.566, 2.692, -7.175], [0.002, 5.381, -7.183], [3.115, 5.365, -7.178], [-7.755, 2.702, -7.175], [1.556, 2.684, -7.169], [-3.11, 5.384, -7.17], [-4.65, 2.693, -7.17], [-4.656, 2.693, -5.263], [-3.108, 5.38, -5.264], [-1.559, 2.69, -5.265], [0.001, 5.38, -5.265], [0.004, 0.006, -5.265], [1.556, 2.688, -5.263], [3.11, 5.373, -5.267], [-6.209, 3.586, -4.685], [3.106, 3.585, -4.684], [-3.106, 3.589, -4.685], [-1.552, 6.279, -4.693], [-1.552, 0.897, -4.69], [-0.001, 3.586, -4.693], [1.556, 6.275, -4.694], [-6.212, 3.586, -2.781], [3.106, 3.586, -2.781], [-3.106, 3.586, -2.781], [-1.553, 6.276, -2.781], [-1.553, 0.897, -2.781], [0.0, 3.586, -2.781], [1.553, 6.276, -2.781], [-4.659, 2.69, -2.193], [-3.106, 5.38, -2.193], [-1.553, 2.69, -2.193], [0.0, 5.38, -2.193], [0.0, 0.0, -2.193], [1.553, 2.69, -2.193], [3.106, 5.38, -2.193], [-4.659, 2.69, -0.294], [-3.106, 5.38, -0.294], [-1.553, 2.69, -0.294], [0.0, 5.38, -0.294], [0.0, 0.0, -0.294], [1.553, 2.69, -0.294], [3.106, 5.38, -0.294], [-6.212, 3.586, 0.294], [3.106, 3.586, 0.294], [-3.106, 3.586, 0.294], [-1.553, 6.276, 0.294], [-1.553, 0.897, 0.294], [0.0, 3.586, 0.294], [1.553, 6.276, 0.294], [-6.212, 3.586, 2.193], [3.106, 3.586, 2.193], [-3.106, 3.586, 2.193], [-1.553, 6.276, 2.193], [-1.553, 0.897, 2.193], [0.0, 3.586, 2.193], [1.553, 6.276, 2.193], [-4.659, 2.69, 2.781], [-3.106, 5.38, 2.781], [-1.553, 2.69, 2.781], [0.0, 5.38, 2.781], [0.0, 0.0, 2.781], [1.553, 2.69, 2.781], [3.106, 5.38, 2.781], [-4.659, 2.688, 4.683], [-3.106, 5.38, 4.687], [-1.55, 2.688, 4.692], [0.004, 5.381, 4.684], [0.005, -0.003, 4.684], [1.558, 2.691, 4.688], [3.109, 5.376, 4.686], [-6.209, 3.586, 5.269], [3.109, 3.586, 5.28], [-3.111, 3.587, 5.26], [-1.551, 6.274, 5.269], [-1.547, 0.888, 5.259], [0.007, 3.591, 5.262], [1.558, 6.276, 5.269], [-1.54, 0.88, 7.162], [-3.115, 3.584, 7.162], [-6.208, 3.586, 7.175], [0.01, 3.597, 7.166], [1.563, 6.274, 7.176], [-1.548, 6.271, 7.176], [3.112, 3.585, 7.196], [-1.55, 2.684, 7.678], [1.549, 2.689, 7.763], [-3.097, 5.368, 7.767], [-1.536, 8.06, 7.763], [3.119, 5.385, 7.767], [0.008, 5.392, 7.763], [-4.663, 2.682, 7.765], [-1.552, 2.671, 9.545], [1.544, 2.691, 9.685], [-1.52, 8.056, 9.682], [-3.092, 5.348, 9.692], [3.14, 5.395, 9.692], [-4.677, 2.672, 9.681], [0.007, 5.41, 9.684], [-0.036, 3.596, 10.112], [3.115, 3.583, 10.157], [-1.503, 0.92, 10.167], [-3.086, 3.534, 10.165], [-1.566, 6.273, 10.25], [-6.194, 3.602, 10.251], [1.576, 6.258, 10.253], [-0.711, 1.387, 11.894], [-3.168, 2.622, 11.895], [-0.981, 4.012, 11.932], [3.112, 3.635, 12.022], [-5.571, 3.929, 12.318], [-2.105, 6.745, 12.325], [1.471, 5.642, 12.34], [3.842, 5.817, 13.332], [-3.136, 4.601, 13.401], [0.854, 3.2, 13.351], [0.014, 7.258, 13.531], [-0.038, 0.999, 14.266], [-3.824, 2.314, 14.268], [-0.748, 5.002, 14.328], [3.105, 3.654, 14.439], [-2.295, 6.794, 15.03], [1.559, 5.498, 15.084], [-5.435, 4.063, 15.01], [-1.549, 2.794, 15.145], [0.81, 3.212, 15.972], [-3.12, 4.579, 16.056], [3.915, 5.893, 15.961], [-0.016, 7.266, 16.08], [3.098, 3.713, 17.025], [-0.76, 4.974, 16.909], [-0.018, 1.015, 16.933], [-3.858, 2.288, 16.879], [-1.602, 2.812, 17.821], [-5.374, 4.115, 17.711], [1.525, 5.488, 17.786], [-2.305, 6.766, 17.737], [0.784, 3.175, 18.556], [-3.122, 4.605, 18.845], [3.911, 5.882, 18.549], [-0.029, 7.326, 18.65], [-3.912, 2.186, 19.543], [-0.043, 1.007, 19.523], [-0.623, 5.043, 19.541], [2.975, 3.804, 19.624]]}}], "notes_on_the_results": {"notes": ["the search could add or remove atoms at the chemical potentials given, as if from a reservoir, and the interface energy includes what that gained; had the two crystals been their only source, with pure elements left over, the same cells would give 2.41 J/m², or less if those elements reacted in turn"]}, "run_times": ["structure search with the learned potential PET-MAD (183 atoms): 637 s on 16 vCPUs (Intel Xeon).", "r²SCAN relaxation in our DFT code (183 atoms): 476 s on 16 vCPUs (Intel Xeon).", "r²SCAN single point in our DFT code (183 atoms): 2,439 s on 16 vCPUs (Intel Xeon)."]}